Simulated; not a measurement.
{"formula": "Ba3ScTi2O8", "space_group": "P-3m1", "property": "relaxed structure and formation energy", "method": {"name": "r²SCAN+U (U = 1.4 eV on Ti)", "program": "dft", "known_error": "On oxides and halides with a U in our tests, it missed measured formation enthalpies by 0.03 eV per atom and volumes by 1% on average. Its competing phases and elements may have used any of our builds. Put on one zero, their energies agreed within 0.13 meV per atom in nine of ten, but about one magnetic run in fifty ended in another state."}, "notes": ["A learned potential took the relaxation's first steps, and DFT finished it. No distortion of lower symmetry was looked for, except any that an order of spins or orbitals brings, so the crystal may be unstable against one.", "The hull is built from a list of measured and predicted phases of these elements, in the same method. Most of those were relaxed by a learned potential and then loosely by DFT, which in a few left the potential's cell as it was.", "The energies of the metals with a U, and of O₂, F₂ and Cl₂, each have a shift that is fitted to measured formation enthalpies.", "The states at the Fermi level are averaged over about 0.1 eV.", "A label such as Ba1 counts that element's sites, in the structure's order.", "The formation energy is relative to bcc Ba, hcp Sc (ferromagnetic in r²SCAN, unlike the real metal; the moments lower that metal by about 40 meV per Sc atom), Ti's fitted energy and O₂'s fitted energy.", "Our list of phases has no other structure of this formula, so none was compared.", "r²SCAN+U can choose the wrong magnetic order, or give one to a crystal that really has none."], "caution": "Some of these results are doubtful; see the notes after them.", "structure": {"cell": {"a": 5.851, "c": 7.506}, "sites": [["Ba", "1a", 0, 0, 0], ["Ba", "2d", "1/3", "2/3", 0.3484], ["Sc", "1b", 0, 0, 0.5], ["Ti", "2d", "1/3", "2/3", 0.7819], ["O", "2d", "1/3", "2/3", 0.0197], ["O", "6i", 0.1665, 0.8335, 0.6756]], "relaxed_in": "r²SCAN+U (U = 1.4 eV on Ti)", "before_relaxation": {"source": "a calculated one from the Alexandria database", "space_group": "P-3m1", "cell": {"a": 5.908, "c": 7.6}, "sites": [["Ba", "1a", 0, 0, 0], ["Ba", "2d", "1/3", "2/3", 0.345], ["Sc", "1b", 0, 0, 0.5], ["Ti", "2d", "1/3", "2/3", 0.7788], ["O", "2d", "1/3", "2/3", 0.0144], ["O", "6i", 0.1667, 0.8333, 0.6748]]}}, "values": {"formation_energy_eV_per_atom": -3.3, "energy_above_hull_meV_per_atom": 95, "band_gap_eV": 0.0, "states_at_fermi_level_per_eV_per_atom": 0.23, "unenhanced_sommerfeld_coefficient_mJ_per_K2_per_mol_of_atoms": 0.55, "density_g_per_cm3": 5.08, "volume_Å3_per_atom": 15.89, "magnetic_order": "ferromagnetic", "kind_of_order_is_decided_in_this_method": false, "net_moment_μB_per_formula_unit": 1.0, "dimensions_of_bonding": 3, "is_polar": false, "nearest_neighbours_Å": {"Ti–O": 1.78, "Sc–O": 2.14, "Ba–O": 2.47}, "neighbours": {"Ba1": "12 O (6 at 2.96 and 6 at 3.38 Å)", "Ba2": "10 O (1 at 2.47, 6 at 2.93 and 3 at 2.98 Å)", "Sc": "6 O at 2.14 Å [ScO₆ octahedron, angles 86 to 94°]", "Ti": "4 O (1 at 1.78 and 3 at 1.87 Å) [TiO₄ tetrahedron, angles 103 to 115°]", "O1": "1 Ti at 1.78 Å and 4 Ba (1 at 2.47 and 3 at 3.38 Å)", "O2": "1 Ti at 1.87 Å, 1 Sc at 2.14 Å (Ti–O–Sc 167°) and 4 Ba (2 at 2.93, 1 at 2.96 and 1 at 2.98 Å)"}, "shortest_distances_of_other_pairs_Å": {"Ba–Ti": 3.25, "Ba–Sc": 3.56, "Sc–Ti": 3.99}, "lowest_mixture_of_other_formulas": [{"formula": "Ba6Sc2Ti4O17", "space_group": "P6_3/mmc", "share_of_atoms": 0.74, "formation_energy_eV_per_atom": -3.474, "structure_is_by_analogy": true}, {"formula": "Ba2TiO4", "space_group": "P2_1/c", "share_of_atoms": 0.161, "formation_energy_eV_per_atom": -3.299, "structure_is_from": "the Materials Project"}, {"formula": "Ba3Sc4O9", "space_group": "R-3", "share_of_atoms": 0.082, "formation_energy_eV_per_atom": -3.605, "structure_is_by_analogy": true}, {"formula": "Ti", "share_of_atoms": 0.018}], "energy_above_that_mixture_meV_per_atom": 95}, "notes_on_the_results": {"notes": ["Through its 12 O, Ba1 shares faces with 6 Ba and 2 Sc, edges with 6 Ba and 6 Ti, and corners with 6 Ba. Through its 10 O, Ba2 shares faces with 6 Ba, 3 Sc and 1 Ti, edges with 3 Ti, and corners with 9 Ba and 1 Ti. Through its 6 O, Sc shares faces with 8 Ba, and corners with 6 Ti. Through its 4 O, Ti shares a face with 1 Ba, edges with 6 Ba, and corners with 1 Ba and 3 Sc.", "The lowest calculated mixture of competing phases rests on the fitted energy of Ti, with which that metal's compounds are usually off by 0.1 eV for each of its atoms, and seldom by over 0.3. Alloys and other metal-rich compounds of Ti are left out in r²SCAN+U, and one of them might lower the mixture.", "The magnetic order is undecided, since the lowest states are too close to rank with confidence.", "The Sc and Ti ions lie on a symmetry axis and, by a rough count from the net moment, may have their d level partly filled, and no run started from a Jahn–Teller distortion that alternates from ion to ion. So r²SCAN+U could have missed a gap that needs such a distortion, or an order of the orbitals or charges.", "Occupations of the d shells' natural orbitals, out of 1 for each spin, with U = 1.4 eV on Ti: Ti, majority 0.34 × 2, 0.27, 0.24 × 2 and minority 0.25, 0.23 × 2, 0.16 × 2.", "The electrons with a U may settle in several states, and this is the lowest that a search found in this cell.", "Its Fermi level lies about 0.5 eV above a gap of about 4.2 eV, with 1 electron between them for every 14 atoms.", "The crystal comes out as a metal with its U, which suits insulators: a U favours moments, and an order of charges or orbitals that would open a gap can be missed."]}, "run_times": {"relaxation_and_ground_state": ["The learned potential PET-MAD, first guess at the structure, which DFT may not use (14 atoms): 13 s on 4 vCPUs (AMD EPYC).", "r²SCAN+U single point, 8 runs (14 atoms): from 9 s (36 k-points, spin-polarised, light settings) to 42 s (144 k-points, spin-polarised, light settings) on 4 vCPUs, summing to 2.1 min.", "r²SCAN+U single point, 11 runs (spin-polarised): from 10 s (28 atoms, 72 k-points, light settings) to 61 s (28 atoms, 288 k-points) on 16 vCPUs (AMD EPYC), summing to 4.2 min.", "r²SCAN+U search for the lowest filling of the orbitals, 2 runs (14 atoms, 18 k-points, spin-polarised, light settings): 10 to 45 s each on 4 vCPUs (AMD EPYC).", "r²SCAN+U relaxation, 2 runs (spin-polarised): 19 s (14 atoms, 240 k-points, 6 steps) and 62 s (28 atoms, 90 k-points, 9 steps) on 16 vCPUs (AMD EPYC).", "r²SCAN+U single point with band energies, 2 runs (14 atoms, 576 k-points, spin-polarised): 16 s (bands at 19 k-points) and 27 s (bands at 117 k-points) on 16 vCPUs (AMD EPYC).", "Together these used 1.9 vCPU-hours."]}}